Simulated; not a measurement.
{"formula": "Mg2RhAl", "space_group": "P4mm", "property": "plasma frequency and Fermi velocity", "method": {"name": "r²SCAN", "program": "The DFT code and BoltzTraP2 26.3.1", "known_error": "In our tests on 28 metals, its plasma frequencies missed the measured ones by 13% in the median and were mostly too high, most of all in the magnets Fe and FeSn, at 1.7 and 2.6 times the measured."}, "notes": ["BoltzTraP2 interpolated the bands from 276 irreducible k-points. The sums over the Fermi surface are at 300 K, without spin–orbit coupling. The plasma frequency is Drude's, unscreened. All electrons are taken to have one mean free path λ, which isn't calculated. Correlations that make electrons heavier are left out."], "values": {"plasma_frequency_eV": 4.8, "rms_fermi_velocity_1e5_m_per_s": 6.6, "resistivity_times_mean_free_path_1e-16_ohm_m2": 15.4, "lowest_plasma_frequency_eV": 4.52, "highest_plasma_frequency_eV": 5.31, "resistivity_times_mean_free_path_along_best_axis_1e-16_ohm_m2": 12.6, "resistivity_times_mean_free_path_along_worst_axis_1e-16_ohm_m2": 17.4}, "structure": {"cell": {"a": 3.12, "c": 7.044}, "sites": [["Mg", "1a", 0, 0, 0], ["Mg", "1b", 0.5, 0.5, 0.3195], ["Rh", "1a", 0, 0, 0.5576], ["Al", "1b", 0.5, 0.5, 0.726]], "relaxed_in": "r²SCAN", "starting_structure": "a calculated one from the Alexandria database"}, "ground_state": {"method": "r²SCAN", "program": "dft", "energy_above_hull_meV_per_atom": 103, "magnetic_order": "none"}, "notes_on_the_results": {"notes": ["The plasma frequency is 4.52 eV in the ab plane and 5.31 along c, with a root mean square of 4.80. On their own k-mesh, these sums have 0.35 states per eV and atom at the Fermi level.", "The resistivity times λ is 17.4 × 10⁻¹⁶ Ω m² in the ab plane and 12.6 along c, with a harmonic mean of 15.4."]}, "run_times": {"this_property": ["r²SCAN single point with band energies, 3 runs (4 atoms, 648 k-points): from 13 s (bands at 115 k-points) to 22 s (bands at 320 k-points) on 4 vCPUs (Intel Xeon), summing to 51 s.", "BoltzTraP2, band interpolation and Boltzmann transport, 2 runs (4 atoms, 3 bands): 14 s (115 irreducible k-points) and 14 s (276 irreducible k-points) on 4 vCPUs (AMD EPYC).", "Together these used 5.3 vCPU-minutes."]}}